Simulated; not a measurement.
{"fragment": "SiF3", "formula": "SiF3", "covered_by": "Si*, 18 in the cell, or 16.2 a nm²", "face": "Mo(321)", "about": "Part of a network of reactions for the thermal atomic layer deposition of Mo on itself. The slab was cut from the crystal at rev-vdW-DF2's lattice (a = 3.149 Å), and is 8.2 Å thick, with its lowest 45% of atoms held. It has narrow (110) terraces, between close-packed steps. In rev-vdW-DF2's tests of this slab with Cl, CO and an adatom, a finer k-mesh than the energies' moved an energy of adsorption by up to 0.02 eV (0.9%), a wider cell (where the site was the same) by 0.010 eV (0.5%), and more held layers by 0.007 eV (0.4%), where the percentages are of those energies' mean size.", "method": "Plane-wave PAW DFT in our DFT code. rev-vdW-DF2 made the structures and vibrations, from starts that learned potentials proposed, and r²SCAN+rVV10, optB88-vdW and RPBE are single points on those structures. optB88-vdW is close kin to rev-vdW-DF2, so their agreement shows little. RPBE has no dispersion, so it binds large fragments too weakly, to the slab and to each other. A star marks what is adsorbed. Energies are electronic, with no zero-point energy unless they say so. PET-MAD ran with D3 dispersion. The slab is Mo66, with its lowest 30 atoms held, in a cell of 1.11 nm² by 27.5 Å, with a dipole correction. Its k-mesh is 2×2 shifted for structures and 3×3 for energies, which are extrapolated from a Gaussian smearing of 0.2 eV. Each energy had a search for lower electronic states. rev-vdW-DF2's also tested for a magnet, and the other methods have spin only where it found one. In a bond or a structure the slab's atoms are marked (s) and the layer's (l), and z is from the slab's highest atom under the layer alone. Atoms count as bonded within 1.22 times the sum of their covalent radii plus 0.1 Å, and hollows of different stacking aren't told apart. Wavenumbers are with the slab held still, so by the reduced mass the stretch of a bond to one of its atoms is too low, by up to about half where that atom is much the lighter. The layer is held still too, so the stretch of a heavy atom's bond to one of its light atoms can be several times too low. The layer serves as the surface. Its atoms stay near their places in the lowest arrangement found in which all touch the slab, and none of the slab's moves by over about 1.8 Å. Each energy is taken against that layer alone. Whatever the equation names is added to the whole layer. Whether such a layer would form, or last at a process's temperature, isn't tested here.", "the_layer_alone_in_rev-vdW-DF2": {"copies_by_their_bonds": {"Si to 3 Mo": 5, "Si to 2 Mo": 4, "Si to 6 Mo": 4, "Si to 1 Mo": 2, "Si to 4 Mo": 2, "Si to 5 Mo": 1}, "contacts_of_bonding_length_between_copies": {"Si–Si": 29}}, "known_errors": ["Against 9 binding energies of H, O and small molecules on Ru, Rh and Ir, derived from measurements, the mean absolute error was 0.33 eV (29% of the mean size) in rev-vdW-DF2, 0.49 (43%) in r²SCAN+rVV10, 0.33 (29%) in optB88-vdW and 0.29 (25%) in RPBE. In rev-vdW-DF2, all of them were too strong. RPBE's error is mostly that of NH₃ and two alkanes, which it binds too weakly or not at all. In rev-vdW-DF2, 7 differences between them of over 0.2 eV (0.61 on average) were 25% off, and 100% had the right sign. So rev-vdW-DF2 missed our pass mark (0.2 eV and 25%, with differences under 50% off and 85% right in sign). Trends between faces are barely tested. No measured case had a halogen, a precursor or a large ligand, or was on Mo or a compound.", "That check is of clean faces. Among spectators only two values were checked, water's binding among O on Ru and CO's barrier to burning among O on Rh (with 0.44 of a layer, against the measured 0.5), and the mean absolute error was 0.18 eV (20% of the mean size) in rev-vdW-DF2, 0.33 (37%) in r²SCAN+rVV10, 0.18 (21%) in optB88-vdW and 0.27 (30%) in RPBE. These are too few for a pass.", "A lower arrangement may exist. A fragment that is no step's reactant has seldom had such a start.", "Of 161 random states and tops on covered faces, a search twice as long from another seed found one lower by over 0.1 eV for 29 (18%), by 1.12 eV at most, and only a higher one for 25. It found one for 1 of the 2 that had none.", "In 14 random cases with no spin in the narrower cells, VASP's r²SCAN+rVV10 gave the saddles' heights over their two ends within 0.008 eV of this program's on average (1.0% of their mean size), and 0.04 eV at worst."], "search": "The learned potential PET-MAD relaxed 112 starts, and then 64 changes to the lowest. Another learned potential relaxed the lowest again, with more starts. DFT relaxed 5 of the proposed structures.", "reaction": "3 HF(g) + SiH4(g) → SiF3* + 3.5 H2(g)", "its_energy_eV": {"covered": {"rev-vdW-DF2": -4.22, "r²SCAN+rVV10": -4.58, "optB88-vdW": -4.4, "RPBE": -3.29, "range": "1.29 eV, 31% of their mean size (0.36 eV without RPBE)", "signs": "agree"}, "clean": {"rev-vdW-DF2": -5.32, "r²SCAN+rVV10": -5.81, "optB88-vdW": -5.44, "RPBE": -4.21}}, "rise_from_the_clean_face_eV": {"rev-vdW-DF2": 1.11, "r²SCAN+rVV10": 1.24, "optB88-vdW": 1.04, "RPBE": 0.92, "range": "0.32 eV, 30% of their mean size (0.20 eV without RPBE)", "signs": "agree"}, "in_rev-vdW-DF2": {"bonded": "Si to 1 Si", "bonded_on_the_clean_face": "F to 1 Mo (×2); Si to 5 Mo", "bonds_to_the_slab_Å": {"Si2–Si(l)": [2.36]}, "own_bonds_Å": {"F1–Si2": 1.6, "Si2–F3": 1.6, "Si2–F4": 1.6}, "bader_charge_e": -0.24, "bader_charges_e": {"F1": -0.86, "Si2": 2.34, "F3": -0.85, "F4": -0.86}, "work_function_eV": {"the_layer_alone": 4.81, "with_it": 5.14}, "wavenumbers_cm-1": "45 51 55 141 151 162 283 301 424 781 874 896", "structure_Å": "F1 0.00 0.00 4.27; Si2 -0.67 1.30 3.61; F3 -0.02 2.54 4.39; F4 -2.20 1.22 4.04; Si(l) -0.13 1.56 1.33"}, "run_times": ["a search for a fragment's layers with the learned potential PET-MAD (92 atoms): 1,812 s on 16 vCPUs (AMD EPYC).", "anneals by molecular dynamics, and relaxations with a learned potential, and not DFT (84 atoms): 105 s on one shared H100.", "relaxations with a learned potential, and not DFT, 2 runs (84 to 88 atoms): 1 to 22 s each on one shared H100.", "rev-vdW-DF2 relaxation of a slab in our DFT code, 9 runs (84 to 88 atoms): 84 to 606 s each on 16 vCPUs (AMD EPYC, Intel Xeon).", "rev-vdW-DF2 single point on a slab in our DFT code, with a search for lower electronic states, 4 runs (84 to 88 atoms): 30 to 689 s each on 16 vCPUs (AMD EPYC, Intel Xeon).", "a search for a fragment's poses with the learned potential PET-MAD (88 atoms): 551 s on 16 vCPUs (AMD EPYC).", "r²SCAN+rVV10 single point on a slab in our DFT code, with a search for lower electronic states, 2 runs (84 to 88 atoms): 167 to 212 s each on 16 vCPUs (AMD EPYC, Intel Xeon).", "optB88-vdW single point on a slab in our DFT code, with a search for lower electronic states, 2 runs (84 to 88 atoms): 66 to 183 s each on 16 vCPUs (AMD EPYC, Intel Xeon).", "RPBE single point on a slab in our DFT code, with a search for lower electronic states, 2 runs (84 to 88 atoms): 106 to 181 s each on 16 vCPUs (Intel Xeon).", "rev-vdW-DF2 force constants of an adsorbate by finite differences in our DFT code (88 atoms): 753 s on 16 vCPUs (Intel Xeon)."]}